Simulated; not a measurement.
{"formula": "BaTeSe", "space_group": "Cc", "property": "lattice thermal conductivity", "of": {"temperature_K": 300}, "method": {"name": "the phonons' Boltzmann equation with three-phonon, four-phonon and isotope scattering, and wave-like tunnelling between branches, on forces from r²SCAN+rVV10", "program": "The DFT code, phono3py 4.13 and FourPhonon 1.3, with our own scripts for the force constants", "known_error": "In our test of r²SCAN near 300 K on 7 crystals with such strongly damped phonons, it was typically a factor of 1.4 from the measured value, and mostly too low."}, "notes": ["Te and Se are ordered here on sites with like surroundings, over which a real sample may mix them at random. The conductivity is the ordered model's. Scattering by disorder is left out, so the disordered alloy's may be several times lower, above all where it mixes unlike masses.", "The conductivity is a mean over directions, for the perfect lattice as it is at 0 K, whether or not that survives to this temperature.", "The force constants were fitted to the forces in 244 randomly displaced supercells, with Born charges found by perturbation theory with r²SCAN.", "The strongest bonds set the cubic forces' share, which says little of a loosely held atom.", "The carriers' medians are weighted by the heat that each mode carries, and that of the free path needn't be the product of the other two. These medians follow whichever modes still carry the heat, so more scattering can raise them.", "Branches are counted from the lowest at each wavevector.", "The phonons' mesh has 1,890 wavevectors, and a listed mode's share of the heat is that of all its equivalent wavevectors together. The modes nearest Γ also stand for the longer waves that the mesh misses, so their shares, and those of the lowest frequencies, depend on the mesh.", "Tunnelling between branches is in the conductivity, and is left out of the shares of the heat and of the medians.", "Wavevectors q are in the reciprocal axes of the conventional cell.", "The values leave out spin–orbit coupling.", "The remaining notes are on the crystal's structure and ground state.", "Without spin–orbit coupling, a narrow gap in r²SCAN+rVV10 of a compound of Sb, Te, Hg or Tl can be too wide as well as too narrow."], "caution": "Some of these results are doubtful; see the notes after them.", "values": {"conductivity_W_per_m_K": 0.72, "conductivity_by_axis_W_per_m_K": {"a": 0.68, "b": 0.71, "c": 0.81}, "principal_conductivities_W_per_m_K": [0.63, 0.71, 0.82], "isotopically_pure_conductivity_W_per_m_K": 0.72, "conductivity_in_100_nm_grains_W_per_m_K": 0.58, "conductivity_by_axis_within_one_100_nm_grain_W_per_m_K": {"a": 0.55, "b": 0.58, "c": 0.65}, "frequency_below_which_heat_is_carried_in_100_nm_grains_cm-1": {"50%": 29, "90%": 81}, "percent_of_heat_by_the_lowest_three_branches_in_100_nm_grains": 71, "lattice_thermal_diffusivity_mm2_per_s": 0.65, "isochoric_heat_capacity_MJ_per_m3_K": 1.1, "heat_carriers": {"median_free_path_nm": 13, "median_speed_km_per_s": 1.4, "median_lifetime_ps": 7.4, "percent_of_heat_capacity_that_carries_half_the_heat": 1.0}, "frequency_below_which_heat_is_carried_cm-1": {"50%": 25, "90%": 72}, "percent_of_heat_by_frequency_cm-1": {"0 to 20": 38, "20 to 40": 37, "40 to 60": 11, "60 to 80": 6, "80 to 100": 2, "100 to 120": 3, "over 120": 3}, "percent_of_heat_by_branch": {"1": 25, "2": 24, "3": 28, "4": 3, "5": 6, "6": 4, "7 to 18": 10}, "modes_that_carry_the_most_heat": [{"branch": 3, "at": "q = (0, 0, 1/9)", "equivalent_wavevectors": 2, "frequency_cm-1": 13, "speed_km_per_s": 2.9, "lifetime_ps": 71, "percent_of_heat": 3.2}, {"branch": 3, "at": "q = (0, 1/7, 1/9)", "equivalent_wavevectors": 4, "frequency_cm-1": 19, "speed_km_per_s": 3.1, "lifetime_ps": 24, "percent_of_heat": 2.4}, {"branch": 3, "at": "q = (1/15, 1/7, −1/15)", "equivalent_wavevectors": 4, "frequency_cm-1": 20, "speed_km_per_s": 3.1, "lifetime_ps": 23, "percent_of_heat": 2.3}, {"branch": 3, "at": "q = (0, 1/7, 0)", "equivalent_wavevectors": 2, "frequency_cm-1": 16, "speed_km_per_s": 3.5, "lifetime_ps": 28, "percent_of_heat": 2.2}, {"branch": 3, "at": "q = (1/15, 0, −1/15)", "equivalent_wavevectors": 2, "frequency_cm-1": 14, "speed_km_per_s": 3.1, "lifetime_ps": 36, "percent_of_heat": 2.0}, {"branch": 2, "at": "q = (1/15, 0, 2/45)", "equivalent_wavevectors": 2, "frequency_cm-1": 7, "speed_km_per_s": 1.6, "lifetime_ps": 120, "percent_of_heat": 1.7}, {"branch": 3, "at": "q = (1/15, 1/7, 2/45)", "equivalent_wavevectors": 4, "frequency_cm-1": 20, "speed_km_per_s": 2.9, "lifetime_ps": 16, "percent_of_heat": 1.4}, {"branch": 2, "at": "q = (0, 1/7, 1/9)", "equivalent_wavevectors": 4, "frequency_cm-1": 11, "speed_km_per_s": 1.7, "lifetime_ps": 39, "percent_of_heat": 1.1}], "heat_capacity_weighted_anharmonic_linewidth_percent_of_frequency": 5.7, "cubic_forces_at_classical_thermal_displacements_percent_of_harmonic": 26, "four_phonon_percent_of_heat_carrying_phonons_scattering": 11, "tunnelling_percent_of_conductivity": 15}, "structure": {"cell": {"a": 5.11, "b": 10.216, "c": 8.852, "beta": 106.94}, "sites": [["Ba", "4a", 0, 0.1399, 0], ["Te", "4a", 0.1367, 0.3947, 0.778], ["Se", "4a", 0.3476, 0.1114, 0.7196]], "relaxed_in": "r²SCAN+rVV10", "starting_structure": "a calculated one from the Alexandria database"}, "ground_state": {"method": "r²SCAN+rVV10", "program": "dft", "energy_above_hull_meV_per_atom": 100, "magnetic_order": "none"}, "notes_on_the_results": {"notes": ["The direction of the lowest principal value lies 13° from the normal to b and c.", "The conductivity would be 11% higher without four-phonon scattering, and 1% lower in the relaxation-time approximation.", "Our own correction for the longest sound waves, which phono3py's mesh samples poorly, gives 10% of the conductivity.", "The grains' walls are taken to scatter every phonon. The conductivity in grains includes 0.11 W/(m K) of tunnelling, which was calculated again with the walls' scattering added to the modes' widths. The values by axis within one grain include tunnelling.", "Tunnelling isn't calculated again for the mean values without four-phonon scattering and with one isotope of each element, but is held at 0.11 W/(m K).", "By the fitted force constants, the lowest optical mode at Γ is 39 cm⁻¹, moving the atoms mostly along b, with 52% of its kinetic energy on Te, 25% on Ba and 23% on Se; and the lowest mode of the waves that double the cell, at q = (0, 0, 1/2), is 21 cm⁻¹, with 41% of its kinetic energy on Ba, 41% on Te and 18% on Se. Under 40 cm⁻¹ the fit can be off by tens of cm⁻¹, and can hide a weak instability. A mode can be low because its atoms are heavy, so these shares needn't show which atom is held most loosely.", "At 300 K its phonons are strongly damped. Heat then also shifts their frequencies, which is left out, and can change the value by a third or more.", "A separate calculation of its harmonic spectrum, by frozen waves, found no imaginary mode at its own wavevectors."]}, "run_times": {"this_property": ["Drawing of randomly displaced supercells: 1 s on 4 vCPUs (AMD EPYC).", "r²SCAN+rVV10 single point, 246 runs: from 4 s (18 atoms, 16 k-points) to 64 s (30 atoms, 20 k-points) on 16 vCPUs, summing to 1.7 h.", "r²SCAN+rVV10 single point, 2 runs (18 atoms, 2×2×2 k-mesh): 18 to 29 s each on 4 vCPUs (Intel Xeon).", "r²SCAN DFPT permittivity and Born charges with their ground state (6 atoms, 96 k-points, 1,372-point k-mesh for the density and further k-points of its own for the field's response): 2.4 min on 16 vCPUs (Intel Xeon).", "phono3py and FourPhonon, phonon Boltzmann transport with three-phonon scattering and randomly sampled four-phonon processes, after a fit of force constants to given forces (6 atoms, 1,890 three-phonon q-points): 5.8 min on 16 vCPUs (AMD EPYC).", "Together these used 29 vCPU-hours."]}}